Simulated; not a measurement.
{"formula": "Bi2Te2Se", "space_group": "R-3m", "property": "point defect", "of": {"defect": "Se vacancy"}, "method": {"name": "r²SCAN+rVV10 supercell at one k-point, searched from several starting structures in PBEsol, corrected for its size, and set against HSE06's band edges", "program": "VASP 6.6.1, with our DFT code for the band edges and the permittivity, and pydefect 0.10.1 for the correction", "known_error": "Seven anion vacancies' levels were 0.6 eV from measured ones on average; formation energies were 0.5 eV off for Schottky and Frenkel pairs, nearly all in halides, and a like calculation of neutral oxygen vacancies was 0.8 eV off."}, "notes": ["Charges from +2 to 0 were calculated, in a supercell of 50 atoms whose images lie 11.4 Å apart. There, at one mean-value k-point, away from Γ, VASP relaxed seven defect structures with PBEsol, and then, with r²SCAN+rVV10, the best at each charge that the defect held. A relaxation stops, often at its first step in the second functional, once it is predicted to gain under 4 meV more in the first or 8 meV in the second, and that gain is counted. One that runs out of steps may have up to 50 meV left. The size correction (after Kumagai and Oba) uses a static permittivity of 18 to 83 by axis.", "The remaining notes are on the crystal's structure and ground state.", "The ground state's two gaps alone don't show whether spin–orbit coupling has inverted the bands.", "Without spin–orbit coupling, the gap in r²SCAN+rVV10 of a compound of Pb, Bi or Po can be far wider than the real one, as it is in PbTe and Bi₂Te₃.", "With spin–orbit coupling a gap in r²SCAN+rVV10 is usually too narrow, unless the bands are inverted, so it needn't be nearer the real one than the gap without."], "caution": "Some of these results are doubtful; see the notes after them.", "values": {"host_band_gap_eV": 0.71, "stable_charges": [2, 0], "further_charges_may_be_stable": true, "transition_levels": [{"charges": "+2/0", "above_valence_band_eV": 0.61, "below_conduction_band_eV": 0.1}], "formation_energy_with_fermi_level_at_valence_band_top_eV": {"+2": 0.34, "+1": 0.95, "0": 1.55}, "formation_energy_with_fermi_level_in_mid_gap_eV": 1.04, "growth_for_these_energies": {"favours_the_defect": "most", "chemical_potentials_from_elements_at_0_K_eV": {"Se": -0.81}, "in_equilibrium_with": ["solid Bi₂Te₃ from the Materials Project", "solid Bi₄Te₃ from the Materials Project"]}, "opposite_growth": {"chemical_potentials_from_elements_at_0_K_eV": {"Se": -0.23}, "in_equilibrium_with": ["elemental Te", "solid Bi₂Se₃ from the Materials Project"], "adds_to_formation_energy_eV": 0.57}}, "structure": {"cell": {"a": 4.303, "c": 30.935}, "sites": [["Bi", "6c", 0, 0, 0.3931], ["Te", "6c", 0, 0, 0.2168], ["Se", "3a", 0, 0, 0]], "relaxed_in": "r²SCAN+rVV10", "starting_structure": "a calculated one from the Materials Project"}, "ground_state": {"method": "r²SCAN+rVV10", "program": "our DFT code", "energy_above_hull_meV_per_atom": 0, "magnetic_order": "none"}, "notes_on_the_results": {"notes": ["Aligned by the mean electrostatic potential, HSE06's valence-band top lies 0.15 eV below r²SCAN+rVV10's, and its conduction-band bottom 0.04 eV above r²SCAN+rVV10's, whose gap is 0.51 eV with the supercell's settings. These values leave out spin–orbit coupling, which narrows the ground state's gap by 0.31 eV. Unless it is said below, a deep level stays put while those edges move, so its depth changes by that edge's shift.", "The level (+2/0) takes more than one electron at once, but there the charge +1 lies 0.01 eV higher, so near that a negative U isn't shown.", "At a charge of +2, its 6 nearest Bi (at first 3.10 Å away) move about 0.1 Å outwards. At a charge of 0, its 6 nearest Bi (at first 3.10 Å away) move about 0.1 Å inwards.", "No run was made at a negative charge, since the search stops where PBEsol shows no level of the defect's own for more electrons, so such a state isn't ruled out."]}, "run_times": {"this_property": ["Our DFT code, r²SCAN single point, 2 runs (5 atoms): 3 s (64 k-points) and 4 s (338 k-points) on 4 vCPUs (AMD EPYC).", "Our DFT code, r²SCAN single point with band energies, 3 runs (5 atoms): from 6 s (147 k-points, bands at 3 k-points) to 7 s (147 k-points, bands at 88 k-points) on 4 vCPUs (AMD EPYC), summing to 19 s.", "Our DFT code, HSE06 single point with band energies (5 atoms, 100 k-points, bands at 4 k-points): 6.5 min on 16 vCPUs (AMD EPYC).", "Our DFT code, r²SCAN DFPT Γ-point phonons, permittivity and Born charges with their ground state (5 atoms, 338 k-points, further k-points of its own for the field's response): 79 s on 16 vCPUs (AMD EPYC).", "pydefect, finite-size charge corrections, 6 runs: 2 s each on 4 vCPUs (Intel Xeon), summing to 12 s.", "Its runs, timed or not, include those on the perfect crystal, and any on an element, but not those behind its hull of competing phases."]}}